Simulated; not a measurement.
{"formula": "Cu2InF6", "space_group": "Pnnm", "property": "lattice thermal conductivity", "of": {"temperature_K": 300}, "method": {"name": "the phonons' Boltzmann equation with three-phonon, four-phonon and isotope scattering but none by spins, and wave-like tunnelling between branches, on forces from r²SCAN", "program": "The DFT code, phono3py 4.13 and FourPhonon 1.3, with our own scripts for the force constants", "known_error": "In our tests near 300 K, some in PBEsol, crystals that were too anharmonic for this method or had imaginary modes came out at 0.3 to 4 times the measured value."}, "notes": ["The crystal is taken as perfectly ordered, and any mixing of its elements on one kind of site, as in a solid solution, would usually lower the conductivity, and greatly if their masses differ widely.", "The forces are those of the ferromagnetic state that was calculated, at 0 K. Heat that the spins carry is left out, and so is their scattering of phonons. That scattering would lower the lattice's part, above all where the spins are disordered. In our test at 300 K, MnF₂, MnO and MnTe, and NiO and Fe₂O₃ with a U, came out at 0.7 to 1.4 times their measured conductivities, but Cr₂O₃ at 3.4 times.", "An element's sites are numbered in the order in which the structure lists them.", "Wavevectors q are in the reciprocal axes of the conventional cell.", "The remaining notes are on the crystal's structure and ground state.", "r²SCAN can choose the wrong magnetic order, or give one to a crystal that really has none."], "caution": "Some of these results are doubtful; see the notes after them.", "structure": {"cell": {"a": 4.778, "b": 5.805, "c": 8.884}, "sites": [["Cu", "4e", 0, 0, 0.1822], ["In", "2c", 0, 0.5, 0], ["F", "4g", 0.1777, 0.1662, 0], ["F", "8h", 0.2485, 0.1422, 0.3334]], "relaxed_in": "r²SCAN", "starting_structure": "a calculated one from the Alexandria database"}, "values": {"conductivity_W_per_m_K": null}, "ground_state": {"method": "r²SCAN", "program": "dft", "energy_above_hull_meV_per_atom": 88, "magnetic_order": "ferromagnetic"}, "notes_on_the_results": {"notes": ["The conductivity isn't settled, since at 300 K the calculated widths of its phonons are on average 8.1% of their frequencies, and we trust this perturbation theory only up to 8%. The fitted force constants give no imaginary phonon.", "The solution itself came to 1.54 W/(m K), as a mean over directions. That and the figures below may be far off, and count as no values. In our tests, crystals that were too anharmonic mostly came out at 0.4 to 0.9 times their measured conductivities, but CuI at 4 times. The force constants were fitted to the forces in 76 randomly displaced supercells, without the long-range forces of Born charges, for which the crystal's gap in r²SCAN is too narrow.", "By direction, the solution came to 1.06 W/(m K) along a, 1.40 along b and 2.15 along c.", "The heat capacity is 2.67 MJ/(m³ K). In displacements as large as classical thermal motion's, the cubic forces are 26% of the harmonic ones. The strongest bonds set that figure, which says little of a loosely held atom. Over all the modes, most of which carry little heat, the phonons' widths are on average 8.1% of their frequencies. Four-phonon collisions make 18% of the scattering of those that carry the heat.", "Half of the heat is carried by phonons below 44 cm⁻¹, and nine tenths below 127, in a spectrum that reaches 506 and whose widest gap runs from 417 to 455. Half is carried by free paths of over 7.6 nm, in modes that hold 1.3% of the heat capacity. Half is carried by phonons that are faster than 1.7 km/s, and half by those that live longer than 4.0 ps. These medians follow whichever modes still carry the heat, so more scattering can raise them. Those figures are of the mean over directions. In the worst one, half of the heat is carried by modes that hold 0.57% of the heat capacity, and the carriers' velocities have a median component that way of 1.1 km/s, and their lifetimes a median of 5.6 ps. In the best, those are 0.51%, 1.6 km/s and 3.9 ps.", "By frequency, in steps of 20 cm⁻¹ from zero, the shares of the heat are 16, 27, 28, 10, 5, 2, 3, 2, 1 and 1%, with 5% above 200. By branch, counted from the lowest at each wavevector, the first 6 carry 24, 22, 22, 7, 5 and 2%, and the other 48 together 18%.", "These are the 8 modes with the largest shares of the heat on this mesh of 405 wavevectors, each with its number of equivalent wavevectors, its frequency, speed and lifetime, and their joint share: branch 3 at q = (0, 0, 1/5), ×2, 38 cm⁻¹, 5.0 km/s, 12 ps, 4.1%; branch 3 at q = (0, 1/9, 1/5), ×4, 42 cm⁻¹, 4.4 km/s, 6.1 ps, 2.8%; branch 1 at q = (1/9, 1/9, 0), ×4, 18 cm⁻¹, 1.7 km/s, 35 ps, 2.5%; branch 3 at q = (1/9, 0, 1/5), ×4, 44 cm⁻¹, 4.2 km/s, 5.3 ps, 2.3%; branch 3 at q = (1/9, 0, 0), ×2, 21 cm⁻¹, 2.6 km/s, 20 ps, 2.0%; branch 3 at q = (1/9, 1/9, 1/5), ×8, 47 cm⁻¹, 3.7 km/s, 3.4 ps, 2.0%; branch 1 at q = (1/9, 1/9, 1/5), ×8, 19 cm⁻¹, 1.6 km/s, 18 ps, 1.9%; branch 1 at q = (0, 0, 1/5), ×2, 14 cm⁻¹, 1.9 km/s, 32 ps, 1.7%. The modes nearest Γ also stand for the longer waves that the mesh misses, so their shares, and those of the lowest frequencies, depend on the mesh. The four-phonon rates are sampled at random, so the lifetime and share of a mode that is scattered mostly that way can be far off.", "It would be 17% higher without four-phonon scattering, the same with one isotope of each element, and the same by relaxation times. Tunnelling between modes gives 28% of it, or 0.43 W/(m K), which is left out of the shares of the heat above. Our own correction for the longest sound waves, which phono3py's mesh samples poorly, gives 9% of the conductivity. In grains of 100 nm, whose walls scatter every phonon, it is 1.38 W/(m K), or 90% as much. That includes 0.43 W/(m K) of tunnelling, which was calculated again with the walls' scattering added to the modes' widths. Of the heat in those grains, tunnelling aside, half is carried below 46 cm⁻¹ and nine tenths below 136, and the lowest three branches carry 63%. With tunnelling, the conductivity within such a grain is 0.94 W/(m K) along a, 1.27 along b and 1.92 along c. Tunnelling isn't calculated again for the mean values without four-phonon scattering and with one isotope of each element, but is held at 0.43 W/(m K).", "By the fitted force constants, the lowest optical mode at Γ is 52 cm⁻¹, with 68% of its kinetic energy on F (61% on F2) and 32% on Cu; and the lowest mode of the waves that double the cell, at q = (0, 0, 1/2), is 33 cm⁻¹, moving the atoms mostly along a, with 37% of its kinetic energy on In, 32% on Cu and 31% on F (25% on F2). Under 40 cm⁻¹ the fit can be off by tens of cm⁻¹, and can hide a weak instability. A mode can be low because its atoms are heavy, so these shares needn't show which atom is held most loosely.", "At 300 K its phonons are strongly damped. Heat then also shifts their frequencies, which is left out, and can change the value by a third or more.", "A separate calculation of its harmonic spectrum, by frozen waves, found no imaginary mode at its own wavevectors.", "The remaining notes are on the crystal's structure and ground state.", "Without a U, the gap in r²SCAN of a compound with moments on an open d shell can be several times too narrow."]}, "run_times": {"this_property": ["Drawing of randomly displaced supercells: 2 s on 4 vCPUs (Intel Xeon).", "r²SCAN single point, 82 runs (spin-polarised): from 56 s (54 atoms, 30 k-points) to 4.5 min (90 atoms, 48 k-points) on 16 vCPUs (AMD EPYC), summing to 2.7 h.", "phono3py and FourPhonon, phonon Boltzmann transport with three-phonon scattering and randomly sampled four-phonon processes, after a fit of force constants to given forces (18 atoms, 405 three-phonon q-points): 3.5 min on 16 vCPUs (AMD EPYC).", "Together these used 44 vCPU-hours."]}}